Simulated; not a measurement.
{"formula": "Ni5Zn2AlB2", "space_group": "P4/mbm", "property": "relaxed structure and formation energy", "method": {"name": "r²SCAN", "program": "dft", "known_error": "On alloys and other crystals with few anions or none in our tests, it missed measured formation enthalpies by 0.05 eV per atom and volumes by 1.5% on average. Its competing phases and elements may have used any of our builds. Put on one zero, their energies agreed within 0.13 meV per atom in nine of ten, but about one magnetic run in fifty ended in another state."}, "notes": ["A learned potential took the relaxation's first steps, and DFT finished it. No distortion of lower symmetry was looked for, except any that an order of spins or orbitals brings, so the crystal may be unstable against one.", "The hull is built from a list of measured and predicted phases of these elements, in the same method. Most of those were relaxed by a learned potential and then loosely by DFT, which in a few left the potential's cell as it was.", "In our tests the cohesive energies of 22 transition metals missed by 0.4 eV per atom on average, and a compound carries its elements' errors in proportion.", "The states at the Fermi level are averaged over about 0.1 eV.", "A label such as Ni1 counts that element's sites, in the structure's order.", "Our list of phases has no other structure of this formula, so none was compared."], "structure": {"cell": {"a": 8.636, "c": 2.794}, "sites": [["Ni", "2c", 0, 0.5, 0.5], ["Ni", "8j", 0.0666, 0.2217, 0.5], ["Zn", "4g", 0.1794, 0.6794, 0], ["Al", "2a", 0, 0, 0], ["B", "4g", 0.3771, 0.8771, 0]], "relaxed_in": "r²SCAN", "before_relaxation": {"source": "a calculated one from the Alexandria database", "space_group": "P4/mbm", "cell": {"a": 8.741, "c": 2.816}, "sites": [["Ni", "2c", 0, 0.5, 0.5], ["Ni", "8j", 0.0661, 0.222, 0.5], ["Zn", "4g", 0.1795, 0.6795, 0], ["Al", "2a", 0, 0, 0], ["B", "4g", 0.3776, 0.8776, 0]]}}, "values": {"formation_energy_eV_per_atom": -0.292, "energy_above_hull_meV_per_atom": 72, "cohesive_energy_eV_per_atom": 4.51, "band_gap_eV": 0.0, "states_at_fermi_level_per_eV_per_atom": 0.47, "unenhanced_sommerfeld_coefficient_mJ_per_K2_per_mol_of_atoms": 1.1, "density_g_per_cm3": 7.54, "volume_Å3_per_atom": 10.42, "magnetic_order": "none", "dimensions_of_bonding": 3, "is_polar": false, "nearest_neighbours_Å": {"Ni–B": 2.0, "Zn–B": 2.41, "Ni–Al": 2.44}, "neighbours": {"Ni1": "4 B at 2.05 Å, 4 Ni at 2.47 Å and 4 Zn at 2.60 Å", "Ni2": "2 B at 2.00 Å (89° apart), 2 Al at 2.44 Å, 2 Ni at 2.47 and 2.59 Å and 4 Zn (2 at 2.63 and 2 at 2.68 Å)", "Zn": "3 B (1 at 2.41 and 2 at 2.66 Å), 10 Ni (2 at 2.60, 4 at 2.63 and 4 at 2.68 Å) and 2 Zn at 2.79 Å", "Al": "8 Ni at 2.44 Å and 2 Al at 2.79 Å", "B": "6 Ni (4 at 2.00 and 2 at 2.05 Å) and 3 Zn (1 at 2.41 and 2 at 2.66 Å)"}, "shortest_distances_of_other_pairs_Å": {"Zn–Al": 3.17}, "lowest_mixture_of_other_formulas": [{"formula": "Ni3ZnB2", "space_group": "C2/m", "share_of_atoms": 0.4, "formation_energy_eV_per_atom": -0.29, "structure_is_from": "the Materials Project"}, {"formula": "Ni3Zn2B", "space_group": "C2/m", "share_of_atoms": 0.4, "formation_energy_eV_per_atom": -0.283, "structure_is_from": "OQMD"}, {"formula": "NiAl", "space_group": "Pm-3m", "share_of_atoms": 0.2, "formation_energy_eV_per_atom": -0.676, "structure_is_from": "the Materials Project"}], "energy_above_that_mixture_meV_per_atom": 72}, "notes_on_the_results": {"notes": ["The formation energy is relative to ferromagnetic fcc Ni, hcp Zn, fcc Al and α-rhombohedral B.", "No lower state came from starting with parallel or opposed spins."]}, "run_times": {"relaxation_and_ground_state": ["The learned potential PET-OMat, first guess at the structure, which DFT may not use (20 atoms): 10 s on 4 vCPUs (Intel Xeon).", "r²SCAN single point, 7 runs (20 atoms): from 26 s (144 k-points, light settings) to 63 s (384 k-points) on 4 vCPUs (Intel Xeon), summing to 4.9 min.", "r²SCAN single point, 5 runs (spin-polarised, light settings): from 14 s (20 atoms, 144 k-points) to 23 s (40 atoms, 72 k-points) on 16 vCPUs (Intel Xeon), summing to 96 s.", "r²SCAN relaxation (20 atoms, 162 k-points, 6 steps): 22 s on 16 vCPUs (Intel Xeon).", "r²SCAN single point with band energies (20 atoms, 224 k-points, bands at 133 k-points): 14 s on 16 vCPUs (Intel Xeon).", "Together these used 55 vCPU-minutes."]}}